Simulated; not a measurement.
{"material": "amorphous In₁₅Se₆₆S₁₉", "nominal_atomic_percent": {"In": 15.0, "S": 19.0, "Se": 66.0}, "how_its_cells_were_made": "A learned potential (a NEP) cooled 6 melts of about 100 atoms (starting temperature 1200 K) at 0.7 K/ps, under 0.3 GPa, and another, PET-MAD, annealed them. VASP, in r²SCAN+rVV10 without spin, then relaxed each glass's atoms and volume at 0 K. The melts were cooled under a load, which was chosen to bring six trial glasses near their measured densities. So fast a quench leaves more disorder than a real glass has, and the composition may really crystallise or unmix.", "remarks": ["Some of these results are doubtful; see the notes after them."], "cell": "Number 5 of 5. One cell's values scatter about the glass's.", "atoms_in_the_cell": {"In": 14, "S": 19, "Se": 65}, "structure": {"method": "A learned potential's quench, last relaxed in r²SCAN+rVV10 by our DFT code.", "cubic_cell_side_angstrom": 14.156, "positions_angstrom": {"In": [[7.28, 7.01, 8.92], [11.33, 12.95, 13.02], [8.52, 3.35, 9.67], [3.58, 1.75, 13.1], [12.82, 1.91, 10.99], [5.86, 10.06, 7.97], [9.22, 13.64, 9.65], [12.95, 12.43, 9.25], [6.06, 3.01, 1.03], [7.62, 1.28, 12.48], [7.49, 7.89, 5.48], [8.1, 11.95, 12.7], [6.49, 4.79, 12.19], [9.61, 10.07, 7.9]], "S": [[1.81, 6.19, 8.86], [5.08, 10.48, 12.1], [0.43, 2.87, 3.77], [12.71, 11.41, 0.28], [12.19, 6.98, 9.59], [11.02, 6.62, 3.93], [10.15, 11.62, 11.29], [1.86, 11.7, 7.0], [7.39, 7.17, 3.15], [13.21, 10.99, 4.61], [6.32, 10.63, 13.73], [6.32, 2.73, 10.67], [12.13, 0.34, 4.4], [1.65, 2.8, 5.4], [8.71, 6.78, 14.11], [5.53, 7.69, 7.03], [3.86, 7.61, 2.96], [10.01, 1.61, 10.77], [9.23, 13.84, 13.98]], "Se": [[4.73, 1.29, 4.86], [13.42, 13.58, 11.59], [5.13, 2.21, 7.09], [11.92, 2.75, 13.39], [12.53, 2.5, 4.55], [7.85, 10.45, 5.97], [6.9, 13.36, 10.81], [13.54, 3.77, 8.12], [1.51, 6.25, 5.25], [0.08, 0.5, 0.88], [8.76, 5.66, 10.73], [9.02, 6.48, 7.0], [4.17, 4.19, 13.73], [5.04, 6.59, 10.49], [11.15, 5.29, 2.15], [2.53, 0.75, 5.43], [13.75, 10.0, 9.79], [2.0, 11.71, 3.16], [1.07, 3.0, 10.63], [13.49, 7.36, 0.04], [9.34, 10.11, 0.81], [8.13, 5.11, 3.4], [9.71, 8.5, 13.23], [5.75, 10.6, 3.31], [13.91, 2.8, 0.39], [0.49, 9.83, 3.41], [6.57, 6.98, 13.73], [13.32, 9.99, 6.63], [10.73, 12.51, 7.83], [6.32, 4.1, 6.92], [3.77, 12.24, 12.06], [7.17, 12.26, 2.51], [11.61, 4.82, 7.32], [8.26, 3.46, 13.85], [3.84, 11.02, 1.9], [3.09, 7.96, 13.66], [1.95, 11.54, 13.46], [5.3, 12.64, 7.6], [13.44, 5.72, 1.72], [1.9, 7.59, 7.14], [11.71, 9.0, 10.4], [0.06, 6.04, 12.38], [7.87, 13.53, 4.46], [3.9, 11.96, 5.9], [12.53, 5.85, 5.32], [5.65, 0.56, 0.1], [6.23, 3.68, 3.5], [7.82, 9.52, 9.75], [2.07, 7.51, 1.61], [10.91, 0.14, 2.58], [8.07, 0.75, 7.31], [0.13, 14.08, 7.7], [3.74, 5.17, 9.14], [11.42, 8.61, 6.72], [3.58, 5.8, 4.16], [2.47, 11.63, 9.12], [8.84, 1.1, 3.24], [1.55, 9.4, 12.64], [11.43, 10.46, 1.79], [8.77, 2.92, 7.08], [12.13, 5.63, 11.36], [2.5, 1.15, 10.84], [12.57, 1.57, 8.18], [3.55, 9.58, 9.33], [2.38, 0.44, 0.98]]}}, "density": {"method": "The volume that VASP's r²SCAN+rVV10 gave after the learned potential's quench.", "known_error": "It was about 4% under the measured density in 32 chalcogenide glasses and films.", "g_per_cm3": 4.3}, "thermal_conductivity": {"method": "Calculated by the harmonic theory of Allen and Feldman, in r²SCAN+rVV10 without spin, by our plane-wave PAW DFT code. That relaxed the cell's atoms again at its volume, to 0.003 eV/Å, and found its force constants by perturbation theory, at 300 eV and Γ. They were interpolated to 4×4×4 wavevectors. The long-ranged forces of the Born charges are left out in this cell, where the filled and empty levels at that k-point, which may be a defect's, lie within 0.5 eV, and the levels there are smeared by 0.05 eV. A mode's diffusivity sums its couplings to the others by the heat flux, and we gave that sum's delta function a Gaussian's standard deviation of 0.4 meV, which is four spacings of the lower half of the modes. The modes have Bose–Einstein statistics, and the structure is frozen at every temperature. Anharmonicity, the long free paths of sound waves, any electrons' heat and a film's interfaces are left out.", "known_error": "It usually reads low, and it failed its check on changes. For about 35 chalcogenide glasses and films at room temperature, it gave a median of about 0.75 of the measured value, and 0.6 to 1.15 for eight in ten. Most bulk selenides read about 0.7, as did Ge₂Sb₂Te₅, the best-measured film, while one laboratory's films and two Te-rich glasses mostly read high. It followed the changes among bulk Ge–Ga–Se glasses, but among like tellurides it did worse than assuming none. Other temperatures are unchecked, and many such glasses soften or crystallise below 600 K.", "at_300_k_w_per_m_k": 0.147, "along_x_y_and_z_at_300_k_w_per_m_k": [0.157, 0.14, 0.142], "by_temperature_w_per_m_k": {"100 K": 0.136, "150 K": 0.142, "200 K": 0.145, "250 K": 0.146, "300 K": 0.147, "400 K": 0.147, "500 K": 0.148, "600 K": 0.148}}, "notes_on_the_results": {"remarks": ["1 of the 6 melts ended with crystallites or stacked layers, and is left out."]}, "run_times": ["r²SCAN+rVV10 relaxation, perturbation theory and Allen–Feldman sums in our DFT code (98 atoms): 760 s on 16 vCPUs (AMD EPYC)."]}